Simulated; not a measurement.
{"property": "adsorption energy", "adsorbate": "Hhfac", "adsorbate_name": "hexafluoroacetylacetone (enol)", "adsorbate_formula": "C5H2F6O2", "surface": "bare bixbyite In₂O₃(111)", "series": ["Adsorption of Hhfac on bare oxides, changing the oxide", "Adsorption of Hhfac on bixbyite In₂O₃(111), changing how the surface is ended"], "definition": "The energy of the slab with one adsorbate, less those of the relaxed clean slab and the free adsorbate, so that a negative one means binding. It has no zero-point, thermal or spin–orbit term.", "method": "Plane-wave PAW DFT, with a dipole correction and Gaussian smearing of 0.01 eV, extrapolated to none. r²SCAN+rVV10 relaxed the slabs at a cutoff of 570 eV with the Γ point. rev-vdW-DF2, RPBE-D3, HSE06-D3 and ωB97M-V are self-consistent single points on those structures, at 510 eV (570 for ωB97M-V). D3 is the dftd3 library's, with zero damping for RPBE and Becke–Johnson damping for HSE06. The free adsorbate is in a box, at Γ, relaxed from a conformer that the learned potential OrbMol chose. The DFT code's cutoffs are the middle of a smooth edge, and its single points have its search for lower electronic states. The slab's runs have no spin, and that with the adsorbate was tested for a magnetic state.", "slab": "The slab was cut from the bulk crystal, with 3 trilayers, of which the lowest is held. Its back is bare and relaxed. Its cell has 72 O and 48 In, and one adsorbate on one side, which is 0.56 per nm².", "search": "The learned potential PET-MAD with D3 and another learned potential proposed poses from 240 starts and 48 further moves. DFT took a few steps in 10 trials, and went on to relax 4. The search was for the whole molecule, and didn't look for its reactions, whose products may lie much lower. Starts were put in contact, so a barrier may lie between the gas and a structure here.", "known_errors": "Against 25 measured energies of small molecules on bare MgO, TiO₂ and ZnO, r²SCAN+rVV10 passed our check. It missed them by 0.12 eV on average (20% of their mean), always binding too strongly, and changes between like cases by 0.08 eV (23%). The other methods' errors in the energies were 9% in rev-vdW-DF2, 17% in RPBE-D3, 24% in HSE06-D3 and 19% in ωB97M-V. None of those adsorbates had F, so this case counts as unchecked. In 76 adsorptions of molecules on silicon and, less often, its oxide and nitride, mostly weak ones, the mean differences from our values corrected to CCSD(T) were 8% (0.05 eV) for r²SCAN+rVV10, 10% for rev-vdW-DF2, 12% for ωB97M-V, 15% for RPBE-D3 and 17% for HSE06-D3. In 70 random cases, two searches that were at least as thorough as this one differed by over 0.05 eV in five (by up to 1.2 eV, or about 50%), and in a sixth only one of them found a minimum with the molecule whole. So a lower structure is missed in a few per cent or more. In 25 cases, 1.3 to 2 times the area moved the energy by 0.02 eV on average (1%), and 0.19 at most. In 27 cases on nine crystalline faces, a slab half as thick again moved it by 0.01 eV on average (1%) and 0.08 at most, but on rutile TiO₂(110) the thickness moved it by up to 0.3 eV (12%).", "adsorption_energy_eV": {"r²SCAN+rVV10": -2.41, "rev-vdW-DF2": -1.73, "RPBE-D3": -1.23, "HSE06-D3": -2.39, "ωB97M-V": -2.65}, "agreement": "The 5 functionals agree on the sign. They span 1.42 eV, or 59% of r²SCAN+rVV10's value.", "in_r²SCAN+rVV10": {"geometry": {"about": "A bond here is a distance within 0.4 Å of the sum of two covalent radii, or 0.3 Å with H.", "binding": "1 of its C is bonded to 1 O of the surface; 2 of its O are each bonded to 1 In of the surface. Within the adsorbate 1 O–H bond opened and 1 O–H bond formed.", "bonds_to_the_surface": {"adsorbate C (which had bonds to 2 C and 1 O) to surface O (which had bonds to 3 In)": {"ang": [1.41], "bond_index_ICOBI": [0.97]}, "adsorbate O (which had bonds to 1 C) to surface In (which had bonds to 5 O)": {"ang": [2.22], "bond_index_ICOBI": [0.33]}, "adsorbate O (which had bonds to 1 C and 1 H) to surface In (which had bonds to 5 O)": {"ang": [2.23], "bond_index_ICOBI": [0.36]}}, "height_of_its_lowest_O_over_the_outermost_O_ang": 0.9, "angles_free_and_adsorbed_deg": {"at its bonded C": [[116.8, 118.9, 124.3], [105.1, 109.9, 111.4]]}, "largest_move_in_the_slab_but_for_H_ang": {"O": 0.25}, "shortest_distance_to_its_periodic_images_ang": 7.33}, "parts_of_the_energy_eV": {"straining_the_slab": 1.24, "straining_the_adsorbate": 2.29, "joining_the_two_in_those_shapes": -5.94}, "rVV10's_term_within_the_whole_eV": -0.64, "bader_charges_e": {"net_on_the_adsorbate's_atoms": -0.27, "at_its_closest_bonds_before_and_after": {"adsorbate C (which had bonds to 2 C and 1 O)": [1.0, 1.03], "surface O (which had bonds to 3 In)": [-1.24, -1.22], "adsorbate O (which had bonds to 1 C)": [-1.15, -1.16], "adsorbate O (which had bonds to 1 C and 1 H)": [-1.16, -1.24]}}, "dipole_of_the_free_adsorbate_debye": 0.79, "shift_of_the_vacuum_level_on_adsorption_eV": 0.35, "other_relaxed_structures": [{"binding": "1 of its C is bonded to 1 O of the surface; 1 of its O is bonded to 1 In of the surface. It donates 1 hydrogen bond.", "closest_bonds": ["adsorbate C (which had bonds to 2 C and 1 O) to surface O (which had bonds to 3 In), 1.42 Å", "adsorbate O (which had bonds to 1 C) to surface In (which had bonds to 5 O), 2.17 Å"], "energy_from_the_same_zero_eV": -2.41}, {"binding": "1 of its C is bonded to 1 O of the surface; 2 of its O are each bonded to 1 In of the surface; 1 of its C is bonded to 1 In of the surface.", "closest_bonds": ["adsorbate C (which had bonds to 2 C and 1 O) to surface O (which had bonds to 3 In), 1.43 Å", "adsorbate O (which had bonds to 1 C and 1 H) to surface In (which had bonds to 5 O), 2.27 Å"], "energy_from_the_same_zero_eV": -1.91}], "structure": {"about": "In Å, from the slab's nearest atom, with z along the outward normal.", "cell_ang": [[14.324, 0.0, 0.0], [-7.162, 12.405, 0.0], [0.0, 0.0, 29.0]], "adsorbate": ["O -2.06 0.60 0.85", "C -0.80 -0.04 1.16", "C -1.04 -1.42 1.68", "C -2.18 -2.08 1.44", "O -3.23 -1.61 0.76", "C -2.40 -3.44 2.07", "F -1.27 -4.02 2.48", "F -2.99 -4.32 1.20", "F -3.24 -3.36 3.11", "C -0.15 0.86 2.22", "F 1.09 0.43 2.50", "F -0.06 2.12 1.78", "F -0.85 0.87 3.36", "H -0.24 -1.88 2.24", "H -2.74 -0.17 0.80"], "nearest_atoms_of_the_slab": ["O 0.00 0.00 0.00", "In -1.66 1.34 -1.21", "In -3.35 -2.19 -1.39", "O -1.53 -3.17 -0.91", "O 1.79 3.08 -0.21", "In -1.75 -5.13 -1.33", "O -3.90 -4.36 -1.60", "O -1.85 -0.62 -2.01", "O -5.10 -1.02 -1.66", "In -0.06 -1.82 -1.40", "O -1.72 3.40 -0.67", "O -3.61 1.80 -1.85", "O 1.51 -3.01 -0.55", "In 1.79 1.12 -1.03", "O 3.42 0.03 -0.21", "In 0.20 4.06 -1.28", "In -5.57 1.16 -1.32"]}}, "orbital_levels_from_the_vacuum_eV": {"about": "A thin slab's edges differ from a thick crystal's, and may be those of either face. An empty level within 1.2 eV of the vacuum is left out.", "r²SCAN+rVV10": {"clean_slab_over_the_whole_zone": {"highest_filled": -6.5, "lowest_empty": -5.09}, "free_adsorbate": {"highest_filled": -7.6, "lowest_empty": -3.84}, "with_the_adsorbate_on_the_mesh": {"highest_filled": -6.62, "lowest_empty": -5.39, "shares_of_those_on_the_adsorbate": [0.78, 0.01]}}, "HSE06": {"clean_slab_over_the_whole_zone": {"highest_filled": -7.18, "lowest_empty": -4.79}, "free_adsorbate": {"highest_filled": -8.16, "lowest_empty": -3.49}, "with_the_adsorbate_on_the_mesh": {"highest_filled": -7.17, "lowest_empty": -5.12, "shares_of_those_on_the_adsorbate": [0.8, 0.01]}}}, "runs_below": "They are those on the slab with its adsorbate, and any that ran out of memory. The references' had like inputs, and are left out with their warnings. The first steps were stopped after six on purpose, which the DFT code can call a failure.", "run_times": ["relaxations with a learned potential, and not DFT (135 atoms): 55 s on one shared H100.", "search for poses with the learned potential PET-MAD-S 1.6.0 and D3 (135 atoms): 2,556 s on 16 vCPUs (AMD EPYC).", "r²SCAN+rVV10 first steps from several poses in the DFT code, 3 runs (135 atoms): 229 to 974 s each on 8 vCPUs (AMD EPYC, Intel Xeon).", "r²SCAN+rVV10 relaxation, 4 runs (135 atoms): 313 to 570 s each on 8 vCPUs (Intel Xeon).", "r²SCAN+rVV10 single point, 3 runs (135 atoms): 317 to 612 s each on 16 vCPUs (Intel Xeon).", "rev-vdW-DF2 and RPBE single points (135 atoms): 157 s on 8 vCPUs (Intel Xeon).", "HSE06 single point (135 atoms): 1,264 s on 8 vCPUs (Intel Xeon).", "run in the DFT code that needed more memory: 1,400 s on 8 vCPUs (Intel Xeon).", "ωB97M-V single point (135 atoms): 3,295 s on 16 vCPUs (Intel Xeon)."]}